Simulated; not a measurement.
{"formula": "MnP2O8", "space_group": "C2/c", "property": "relaxed structure and formation energy", "method": {"name": "r²SCAN+U (U = 1.7 eV on Mn)", "program": "dft", "known_error": "On oxides and halides with a U in our tests, it missed measured formation enthalpies by 0.03 eV per atom and volumes by 1% on average. Its competing phases and elements may have used one too. Put on one zero, their energies agreed within 0.13 meV per atom in nine of ten, but about one magnetic run in fifty ended in another state."}, "notes": ["A learned potential took the relaxation's first steps, and DFT finished it. No distortion of lower symmetry was looked for, except any that an order of spins or orbitals brings, so the crystal may be unstable against one.", "The hull is built from a list of measured and predicted phases of these elements, in the same method. Most of those were relaxed by a learned potential and then loosely by DFT, which in a few left the potential's cell as it was.", "The energies of the metals with a U, and of O₂, F₂ and Cl₂, each have a shift that is fitted to measured formation enthalpies.", "A label such as O1 counts that element's sites, in the structure's order.", "The formation energy is relative to Mn's fitted energy, black P (measured enthalpies usually start from red P or else from white P, which lies higher) and O₂'s fitted energy.", "Its gap is called direct or indirect in the zone of the magnetic cell, which is twice as large as the crystal's primitive cell and folds its bands.", "In our tests on oxides, the gap in r²SCAN with a U missed measured ones by 0.5 eV on average, and was about as often too wide as too narrow.", "r²SCAN+U can choose the wrong magnetic order, or give one to a crystal that really has none."], "structure": {"cell": {"a": 8.866, "b": 4.782, "c": 13.484, "beta": 107.4}, "sites": [["Mn", "4a", 0, 0, 0], ["P", "8f", 0.126, 0.4638, 0.3907], ["O", "8f", 0.0275, 0.2004, 0.3862], ["O", "8f", 0.0865, 0.4229, 0.7725], ["O", "8f", 0.0929, 0.3147, 0.9608], ["O", "8f", 0.2, 0.1099, 0.5863]], "relaxed_in": "r²SCAN+U (U = 1.7 eV on Mn)", "before_relaxation": {"source": "a calculated one from the Alexandria database", "space_group": "C2/c", "cell": {"a": 8.997, "b": 4.883, "c": 13.793, "beta": 107.41}, "sites": [["Mn", "4a", 0, 0, 0], ["P", "8f", 0.125, 0.4657, 0.3912], ["O", "8f", 0.0284, 0.2044, 0.3875], ["O", "8f", 0.0864, 0.4294, 0.7734], ["O", "8f", 0.0925, 0.3132, 0.9593], ["O", "8f", 0.202, 0.1059, 0.5871]]}}, "values": {"formation_energy_eV_per_atom": -1.917, "energy_above_hull_meV_per_atom": 128, "band_gap_eV": 2.09, "gap_is_direct": false, "least_direct_gap_eV": 2.1, "density_g_per_cm3": 2.98, "volume_Å3_per_atom": 12.4, "magnetic_order": "antiferromagnetic", "kind_of_order_is_decided_in_this_method": true, "net_moment_μB_per_formula_unit": 0.0, "dimensions_of_bonding": 3, "is_polar": false, "nearest_neighbours_Å": {"O–O": 1.47, "P–O": 1.51, "Mn–O": 1.87}, "neighbours": {"Mn": "6 O (2 at 1.87, 2 at 1.88 and 2 at 1.89 Å) [MnO₆ octahedron]", "P": "4 O (1 at 1.51, 2 at 1.52 and 1 at 1.62 Å)", "O1": "1 P at 1.52 Å and 1 Mn at 1.89 Å (P–O–Mn 127°)", "O2": "1 O at 1.47 Å and 1 P at 1.62 Å (O–O–P 107°)", "O3": "1 P at 1.51 Å and 1 Mn at 1.87 Å (P–O–Mn 158°)", "O4": "1 P at 1.52 Å and 1 Mn at 1.88 Å (P–O–Mn 141°)"}, "lowest_mixture_of_other_formulas": [{"formula": "MnP2O7", "space_group": "P-1", "share_of_atoms": 0.909, "formation_energy_eV_per_atom": -2.249, "structure_is_from": "the Materials Project"}, {"formula": "O2", "share_of_atoms": 0.091}], "energy_above_that_mixture_meV_per_atom": 128}, "notes_on_the_results": {"notes": ["Through its 6 O, Mn shares corners with 6 P. Through its 4 O, P shares corners with 3 Mn.", "Another structure of this formula, one from the Materials Project in space group P2_1/c, lies 293 meV per atom above the crystal.", "Occupations of the d shells' natural orbitals, out of 1 for each spin, with U = 1.7 eV on Mn: Mn, majority 0.99 × 3, 0.46, 0.41 and minority 0.31, 0.29, 0.15, 0.13, 0.12."]}, "run_times": {"relaxation_and_ground_state": ["The learned potential PET-OMat, first guess at the structure, which DFT may not use (22 atoms): 10 s on 4 vCPUs (AMD EPYC).", "r²SCAN+U single point, 3 runs (22 atoms, 36 k-points): from 12 s (light settings) to 25 s (spin-polarised) on 4 vCPUs, summing to 56 s.", "r²SCAN+U single point, 17 runs (spin-polarised): from 7 s (22 atoms, 36 k-points, light settings) to 67 s (88 atoms, 48 k-points) on 16 vCPUs (AMD EPYC), summing to 5.5 min.", "r²SCAN+U relaxation (22 atoms, 36 k-points, spin-polarised, 8 steps): 17 s on 16 vCPUs (AMD EPYC).", "r²SCAN+U single point with band energies, 2 runs (44 atoms, 96 k-points, spin-polarised): 62 s (bands at 15 k-points) and 2.0 min (bands at 98 k-points) on 16 vCPUs (AMD EPYC).", "Together these used 2.4 vCPU-hours."]}}